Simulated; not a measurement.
{"formula": "YTaO4", "space_group": "P2/c", "property": "refractive index and optical absorption", "method": {"name": "r²SCAN by independent particles, moved to HSE06's gap, without excitons, local fields, phonons or spin–orbit coupling", "program": "dft", "known_error": "In our tests on 54 crystals with direct gaps over 1.2 eV, it missed the refractive index measured below the gap by 3% on average, while Abbe numbers were about a quarter too high, and absorption near the edge was often only half the measured."}, "notes": ["The onsets share the error of HSE06's gap. In our tests on 35 oxides of early transition metals to which it gave over 4 eV, HSE06's gap was always wider than the measured one, mostly an edge of absorption, by 1.0 eV on average.", "Coordinates of k are in the reciprocal axes of the conventional cell.", "The remaining notes are on the crystal's structure and ground state.", "In a wide-gap oxide of Ti, V, Nb, Ta, Mo or W, the gap in r²SCAN is typically 0 to 15% below the measured edge of absorption, by our tests."], "structure": {"cell": {"a": 5.115, "b": 5.459, "c": 5.305, "beta": 96.47}, "sites": [["Y", "2e", 0, 0.2339, 0.25], ["Ta", "2f", 0.5, 0.6947, 0.25], ["O", "4g", 0.2513, 0.0841, 0.5994], ["O", "4g", 0.2683, 0.4367, 0.9925]], "relaxed_in": "r²SCAN", "starting_structure": "a measured one from the Crystallography Open Database"}, "values": {"refractive_index_at_long_wavelengths": 2.03, "electronic_permittivity": 4.13, "refractive_index_at_589_nm": 2.07, "refractive_index_at_589_nm_by_polarisation": {"at 15° from c": 2.02, "along b": 2.05, "at 22° from a": 2.14}, "birefringence_at_long_wavelengths": 0.109, "birefringence_at_589_nm": 0.118, "abbe_number": 43, "onset_of_direct_absorption_at_1_per_μm_eV": 6.13, "onset_above_band_gap_eV": 0.42, "onset_of_direct_absorption_at_10_per_μm_eV": 6.35, "direct_absorption_at_589_nm_per_μm": 0, "efficiency_of_an_ideal_solar_cell_0.5_μm_thick_by_direct_absorption_percent": 0.0}, "measured": ["The measured optical gap is 5.1 eV, at an unstated temperature, from absorption and luminescence, on a powder, taken here to be of the form with space group P2/c (Nazarov et al., Moldavian Journal of the Physical Sciences, 2014).", "A measured optical gap includes the effect of vibrations, which usually narrow it, by as much as 1 eV in the widest gaps. The exciton's binding lowers it too, and only some calculations include that. It can lie above a calculated one where the gap is indirect or forbidden, or where it is read from a Tauc plot, which depends on the kind of transition that is assumed."], "ground_state": {"method": "r²SCAN", "program": "dft", "energy_above_hull_meV_per_atom": 0, "magnetic_order": "none"}, "notes_on_the_results": {"notes": ["Every transition is moved up by 1.14 eV, which makes the least direct gap 6.12 eV, as in HSE06. The band gap in HSE06 is 5.70 eV, and without phonons nothing is absorbed between the two.", "The transition across r²SCAN's least direct gap, at a point near k = (0.27, 0.29, 0.29), is weak: its Kane energy 2|p|²/m is 0.11 eV, as a mean over polarisations. The first transition at that point whose mean Kane energy is 1 eV or more lies 0.96 eV higher.", "Some polarisation reaches 1 per μm at 6.12 eV, and at 6.29 eV all of them do, a spread of 0.17 eV.", "Up to 13 eV, the mean ε₂, smoothed, has peaks of 5.8 at 7.1 eV and 6.0 at 10.4 eV."]}, "run_times": {"this_property": ["HSE06 single point with band energies (12 atoms, 40 k-points, bands at 4 k-points): 35 s on 16 vCPUs (Intel Xeon).", "r²SCAN single point with independent-particle optics, 2 runs (12 atoms, 120 k-points): 18 s (1 k-point for the optics, 42 empty bands) and 3.0 min (54 empty bands) on 4 vCPUs.", "Together these used 23 vCPU-minutes."]}}